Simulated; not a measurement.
{"formula": "Na2TiSb2S6", "space_group": "C2/m", "property": "spin–orbit splittings at the band edges", "method": {"name": "r²SCAN with spin–orbit coupling", "program": "dft", "known_error": "In our tests on 11 semiconductors with no atom heavier than tellurium, r²SCAN's split-off energies were typically 5% under the measured ones (in Carrier and Wei, arXiv:cond-mat/0403409), while its gaps are usually too narrow, and its spin splittings have had only one test against measurement (Sakano et al., arXiv:1205.3005)."}, "notes": ["The bands, and so the gap, were made self-consistent with spin–orbit coupling, with no atom moved.", "The crystal has an inversion, which with time reversal keeps every level twofold, so no band's spins are split.", "Coordinates of k are in the reciprocal axes of the conventional cell."], "caution": "The crystal's structure or ground state is in some doubt; see the notes after the results.", "values": {"r²SCAN_gap_without_the_coupling_eV": 0.6, "r²SCAN_gap_with_the_coupling_eV": 0.59, "valence_top_at": "zone-boundary point k = (0.5, 0.5, 0)", "conduction_bottom_at": "zone-boundary point k = (0, 1, 0.5)", "valence_spin_splitting_meV": 0, "valence_spin_splitting_coefficient_α_eV_Å": 0, "conduction_spin_splitting_meV": 0, "conduction_spin_splitting_coefficient_α_eV_Å": 0}, "structure": {"cell": {"a": 6.706, "b": 11.357, "c": 7.027, "beta": 109.21}, "sites": [["Na", "4g", 0, 0.1722, 0], ["Ti", "2c", 0, 0, 0.5], ["Sb", "4h", 0, 0.3313, 0.5], ["S", "4i", 0.2231, 0, 0.2872], ["S", "8j", 0.2276, 0.1554, 0.7151]], "relaxed_in": "r²SCAN", "starting_structure": "a calculated one from the Alexandria database"}, "ground_state": {"method": "r²SCAN", "program": "dft", "energy_above_hull_meV_per_atom": 35, "magnetic_order": "none"}, "notes_on_the_results": {"notes": ["Without the coupling, neither edge is a threefold level that lies clear of the other bands, so no split-off energy is given.", "The remaining notes are on the crystal's structure and ground state.", "Without spin–orbit coupling, a narrow gap in r²SCAN of a compound of Sb, Te, Hg or Tl can be too wide as well as too narrow."]}, "run_times": {"this_property": ["r²SCAN+SOC single point with band energies (11 atoms, 63 k-points, with a search for the band edges over many further k-points): 36 s on 16 vCPUs (Intel Xeon)."]}}